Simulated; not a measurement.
{"formula": "TaC", "space_group": "Fm-3m", "property": "relaxed structure and ground state", "method": {"name": "rVV10", "program": "VASP 6.6.1", "in_general": "The crystal is relaxed with density functional theory in VASP, a plane-wave PAW code, using rVV10, a nonlocal van der Waals functional, with spin. DFT starts from a learned potential's guess (PET-MAD or PET-OMat) where that lies near the starting structure, and from the starting structure too where the guess goes far. A few collinear magnetic orders are tried wherever a moment survives, and the relaxation keeps the starting symmetry unless such an order lowers it. All this is at 0 K, for perfectly ordered crystals, without zero-point energy, spin–orbit coupling or a Hubbard U. VASP gives the energies, forces and stresses, and our own optimiser moves the atoms and the cell, with the stress corrected for the finite cutoff."}, "structure": {"cell": {"a": 4.506}, "sites": [["Ta", "4a", 0, 0, 0], ["C", "4b", 0.5, 0.5, 0.5]], "relaxed_in": "rVV10", "starting_structure": "a measured one from the Crystallography Open Database", "before_relaxation": {"space_group": "Fm-3m", "cell": {"a": 4.454}, "sites": [["Ta", "4a", 0, 0, 0], ["C", "4b", 0.5, 0.5, 0.5]]}}, "values": {"volume_Å3_per_atom": 11.44, "density_g_per_cm3": 14.01, "formation_energy_eV_per_atom": -0.497, "band_gap_eV": 0.0, "magnetic_order": "none"}, "measured": ["Measured at an unlisted temperature: a = 4.454 Å (Wyckoff, Crystal Structures, volume 1, 1963; COD 9008731). The relaxed volume is 3.5% larger."], "notes_on_the_results": {"notes": ["Relaxed TaC: space group Fm-3m, 2 atoms in the primitive cell, 11.44 Å³ per atom, 14.01 g/cm³", "Neighbours: Ta has 6 C at 2.25 Å and 12 Ta at 3.19 Å [TaC₆ octahedron]. C has 6 Ta at 2.25 Å.", "Formation energy: −0.497 eV per atom, from bcc Ta (space group Im-3m) and graphite (space group P6_3/mmc).", "Magnetism: no moments. No lower state came from starting with parallel spins.", "Band gap (rVV10): none, so it is a metal. The density of states at the Fermi level, averaged over about 0.1 eV, is 0.33 per eV per atom."]}, "run_times": {"this_calculation": ["VASP, rVV10 single point, 3 runs (2 atoms, light settings): from 10 s (12×12×12 k-mesh) to 16 s (12×12×12 k-mesh, spin-polarised) on 16 vCPUs, summing to 39 s.", "The learned potential PET-OMat, finite-difference Hessian to precondition DFT's relaxation, 2 runs (2 atoms): 8 to 10 s each on 4 vCPUs (AMD EPYC).", "VASP, rVV10 relaxation, 2 runs (2 atoms, 3 steps): 32 s (2,000 k-points) and 52 s (17×17×17 k-mesh) on 16 vCPUs (AMD EPYC).", "VASP, rVV10 single point with band energies (2 atoms, 12×12×12 k-mesh, bands at 177 k-points): 23 s on 16 vCPUs (AMD EPYC).", "Together these used 40 vCPU-minutes."]}}